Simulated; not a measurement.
{"formula": "La2Ti2O5S2", "space_group": "I4/mmm", "property": "relaxed structure and formation energy", "method": {"name": "r²SCAN", "program": "dft", "known_error": "On oxides and halides in our tests, it missed measured formation enthalpies by 0.07 eV per atom and volumes by 1% on average. Its competing phases and elements may have used any of our builds. Put on one zero, their energies agreed within 0.13 meV per atom in nine of ten, but about one magnetic run in fifty ended in another state."}, "notes": ["The hull is built from a list of measured and predicted phases of these elements, in the same method. Most of those were relaxed by a learned potential and then loosely by DFT, which in a few left the potential's cell as it was.", "In our tests the cohesive energies of 22 transition metals missed by 0.4 eV per atom on average, and a compound carries its elements' errors in proportion.", "A label such as O1 counts that element's sites, in the structure's order.", "Our list of phases has no other structure of this formula, so none was compared.", "The gap in r²SCAN is typically 20 to 30% too narrow, by our tests."], "caution": "Some of these results are doubtful; see the notes after them.", "values": {"formation_energy_eV_per_atom": -3.186, "energy_above_hull_meV_per_atom": 6, "cohesive_energy_eV_per_atom": 6.58, "band_gap_eV": 1.26, "gap_is_direct": true, "least_direct_gap_eV": 1.26, "density_g_per_cm3": 4.83, "volume_Å3_per_atom": 16.18, "magnetic_order": "none", "dimensions_of_bonding": 3, "is_polar": false, "nearest_neighbours_Å": {"Ti–O": 1.79, "La–O": 2.55, "La–S": 2.89}, "neighbours": {"La": "4 O at 2.55 Å and 5 S (4 at 2.89 and 1 at 3.14 Å)", "Ti": "5 O (1 at 1.79 and 4 at 1.99 Å) and 1 S at 2.95 Å [TiO₅S octahedron, uneven bonds, angles 78 to 102°]", "O1": "2 Ti at 1.79 Å (180° apart)", "O2": "2 Ti at 1.99 Å (156° apart) and 2 La at 2.55 Å", "S": "5 La (4 at 2.89 and 1 at 3.14 Å) and 1 Ti at 2.95 Å"}, "shortest_distances_of_other_pairs_Å": {"La–Ti": 3.44, "Ti–Ti": 3.58, "La–La": 3.9}, "lowest_mixture_of_other_formulas": [{"formula": "La4Ti3O8S4", "space_group": "C2", "share_of_atoms": 0.864, "formation_energy_eV_per_atom": -3.171, "structure_is_from": "the Materials Project"}, {"formula": "TiO2", "space_group": "I4_1/amd", "share_of_atoms": 0.136, "formation_energy_eV_per_atom": -3.326, "structure_is_from": "the Materials Project"}], "energy_above_that_mixture_meV_per_atom": 6}, "structure": {"cell": {"a": 3.895, "c": 23.469}, "sites": [["La", "4e", 0, 0, 0.3356], ["Ti", "4e", 0, 0, 0.0763], ["O", "2a", 0, 0, 0], ["O", "8g", 0, 0.5, 0.0942], ["S", "4e", 0, 0, 0.2019]], "relaxed_in": "r²SCAN", "before_relaxation": {"source": "a calculated one from the Alexandria database", "space_group": "I4/mmm", "cell": {"a": 3.916, "c": 23.477}, "sites": [["La", "4e", 0, 0, 0.3349], ["Ti", "4e", 0, 0, 0.0771], ["O", "2a", 0, 0, 0], ["O", "8g", 0, 0.5, 0.0951], ["S", "4e", 0, 0, 0.2023]]}}, "notes_on_the_results": {"notes": ["A learned potential took the relaxation's first steps, and DFT finished it. Its relaxation looked for no distortion of lower symmetry, except any that an order of spins or orbitals brings. A separate calculation of its harmonic phonons, in the same method, gave an imaginary mode. That may mean that the crystal would distort at 0 K. These values are for the structure as given.", "Through its 4 O and 5 S, La shares faces with 4 La and 4 Ti, edges with 4 La, and corners with 4 La and 1 Ti. Through its 5 O and 1 S, Ti shares faces with 4 La, and corners with 1 La and 5 Ti (Ti–O–Ti 156 to 180°).", "The formation energy is relative to double hcp La, ω-Ti (lower in r²SCAN than its usual form), O₂ molecules and orthorhombic S₈.", "The TiO₂ in the mixture lies 14 meV per atom below its usual form, which is in space group P4_2/mnm (COD 9001681).", "The relaxed crystal is itself among the listed phases, one built by analogy with a form of Pr₂Ti₂O₅S₂.", "No moments survive from a start with parallel spins.", "The band gap is direct, at Γ. The valence bands are as high at the zone-boundary point k = (0, 0, 1), to within 0.01 eV. Here k is in the reciprocal axes of the conventional cell."]}, "run_times": {"relaxation_and_ground_state": ["The learned potential PET-MAD, first guess at the structure, which DFT may not use (11 atoms): 16 s on 4 vCPUs (AMD EPYC).", "r²SCAN single point, 2 runs (11 atoms): 12 s (49 k-points, spin-polarised) and 13 s (200 k-points) on 4 vCPUs (AMD EPYC).", "r²SCAN relaxation (11 atoms, 49 k-points, 6 steps): 13 s on 4 vCPUs (AMD EPYC).", "r²SCAN single point with band energies, 2 runs (11 atoms, 49 k-points): 9 s (bands at 6 k-points) and 13 s (bands at 48 k-points) on 4 vCPUs (AMD EPYC).", "Together these used 5.1 vCPU-minutes."]}}